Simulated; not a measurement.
{"formula": "CuNb3O8", "space_group": "P2_1/c", "property": "an insulator's quasiparticle gap, with spin–orbit coupling", "method": {"name": "G₀W₀ with spin–orbit coupling, starting from the crystal as relaxed in r²SCAN", "program": "dft", "run_in": "G₀W₀ with spin–orbit coupling", "as_run": ["G₀W₀ from r²SCAN, by the DFT code, on the structure that r²SCAN relaxed in the DFT code, with the screening's full dependence on frequency and without phonons. Each band edge is then moved as spin–orbit coupling moves it in r²SCAN."], "by_quantity": ["band gap, least direct gap: G₀W₀ from r²SCAN, plus r²SCAN's shift by spin–orbit coupling"], "in_general": "One step of many-body perturbation theory corrects the band edges, usually r²SCAN's. With elements beyond Ni, each then moves as spin–orbit coupling moves it in r²SCAN. Excitons and phonons are left out. On 23 heavy-atom crystals it missed measured gaps by 0.2 eV on average and 0.9 at worst, mostly too wide. Beyond those, CsF's was 0.8 too narrow. Those tests extrapolated the basis, where this calculation takes the DFT code's correction for it, and their errors needn't hold where compact d or f levels form a band edge. The DFT code calculates the quasiparticle levels, and r²SCAN's with and without the coupling. Our own scripts extrapolate the first in k-points, apply the DFT code's correction for the incomplete basis, interpolate them onto the crystal's denser bands, and add the coupling's effect.", "caveats": ["No parameter was fitted to measurement, but r²SCAN is G₀W₀'s usual start here because it came nearest to measured gaps in tests, which may have included this crystal."]}, "notes": ["G₀W₀ from r²SCAN, by the DFT code, on the structure that r²SCAN relaxed in the DFT code, with the screening's full dependence on frequency and without phonons. Each band edge is then moved as spin–orbit coupling moves it in r²SCAN."], "caution": "Some of these results are doubtful; see the notes after them.", "values": {"band_gap_by_G₀W₀_plus_r²SCAN's_shift_by_spin–orbit_coupling_in_eV": 1.22, "least_direct_gap_by_G₀W₀_plus_r²SCAN's_shift_by_spin–orbit_coupling_in_eV": 1.27, "excess_of_the_least_direct_gap_over_the_band_gap_by_G₀W₀_plus_r²SCAN's_shift_by_spin–orbit_coupling_in_eV": 0.05}, "structure": {"cell": {"a": 7.523, "b": 5.047, "c": 15.314, "beta": 107.35}, "sites": [["Cu", "4e", 0.2409, 0.244, 0.0801], ["Nb", "4e", 0.0164, 0.7448, 0.1645], ["Nb", "4e", 0.2478, 0.7494, 0.4242], ["Nb", "4e", 0.4911, 0.2378, 0.3324], ["O", "4e", 0.0032, 0.0692, 0.0987], ["O", "4e", 0.0849, 0.581, 0.7844], ["O", "4e", 0.1475, 0.0734, 0.4527], ["O", "4e", 0.2349, 0.6025, 0.1549], ["O", "4e", 0.2782, 0.0781, 0.8452], ["O", "4e", 0.3507, 0.6028, 0.5387], ["O", "4e", 0.416, 0.0724, 0.2182], ["O", "4e", 0.4585, 0.5737, 0.8995]], "relaxed_in": "r²SCAN", "starting_structure": "a calculated one from the Materials Project"}, "notes_on_the_results": {"notes": ["Band gap in G₀W₀, with spin–orbit coupling: 1.22 eV, indirect, from the zone-boundary point k = (0.5, 0.5, −0.5) to a point near k = (0, 0.25, 0). The least direct gap is 1.27 eV, at a point near k = (0, 0.36, 0). Other k-points, in another valley or along a flat band, lie so near an edge in energy that whether the gap is direct is too close to tell. Taken at face value, the valence band is 0.04 eV lower at the zone-boundary point k = (0, 0.5, 0) than at the zone-boundary point k = (0.5, 0.5, −0.5), and the conduction band is 0.02 eV higher at Γ than at a point near k = (0, 0.25, 0). Here k is in the reciprocal axes of the conventional cell. Without the coupling the band gap is 1.24 eV. The steps and the error that follow are of that gap.", "In r²SCAN, G₀W₀'s two edge states lie 0.85 eV apart. The quasiparticles' weights Z are 0.54 at the top and 0.72 at the bottom.", "Convergence: 12 k-points, with the screening and the empty bands cut off at 100 eV, give an unconverged 1.21 eV between the final edge states. Extrapolating the mesh, from 6 and 12 points, changes that by 0.00 eV. The DFT code's own correction for the incomplete basis, taken from two further runs on that finer mesh, one without it and one with it and with the program's own choice of bands and screening cutoff, changes those states' separation by +0.03 eV. An edge lies between the mesh's points, where the correction is interpolated. The numerical error is about ±0.25 eV, mostly from the basis. That error's share from the basis isn't measured for this crystal, but is taken as 40% of the correction, and at least 0.25 eV.", "A quasiparticle's weight is so low that the one-step correction is unreliable. The compact d levels of Cu converge very slowly with the basis in GW, so where they form a band edge, the gap rests on the DFT code's correction for that basis, and may be off by a few tenths of an eV."], "on_the_method": {"caveats": ["A quasiparticle's weight is so low that the one-step correction is unreliable. The compact d levels of Cu converge very slowly with the basis in GW, so where they form a band edge, the gap rests on the DFT code's correction for that basis, and may be off by a few tenths of an eV.", "An edge lies between the mesh's points, where the correction is interpolated. The numerical error is about ±0.25 eV, mostly from the basis. That error's share from the basis isn't measured for this crystal, but is taken as 40% of the correction, and at least 0.25 eV."], "uncertainty_of_the_calculation": {"band gap": "0.25 eV"}}}, "run_times": {"this_calculation": ["G₀W₀@r²SCAN quasiparticle energies with their ground state (48 atoms, 6 k-points, 1,472 bands, 100 eV screening cutoff): 34 s on 16 vCPUs (AMD EPYC).", "G₀W₀@r²SCAN quasiparticle energies with their ground state (48 atoms, 12 k-points, 1,472 bands, 100 eV screening cutoff): 1.7 min on 60 vCPUs (AMD EPYC).", "G₀W₀@r²SCAN quasiparticle energies without the basis correction, with their ground state (48 atoms, 12 k-points, 1,472 bands, 100 eV screening cutoff): 73 s on 16 vCPUs (Intel Xeon).", "G₀W₀@r²SCAN quasiparticle energies with the basis correction, with their ground state (48 atoms, 12 k-points, 977 bands, 100 eV screening cutoff): 88 s on 16 vCPUs (Intel Xeon).", "r²SCAN single point with band energies, 2 runs (48 atoms, 48 k-points): 12 s (bands at 2 k-points) and 24 s (bands at 6 k-points) on 16 vCPUs.", "r²SCAN+SOC single point with band energies (48 atoms, 36 k-points, with a search for the band edges over many further k-points): 58 s on 16 vCPUs (AMD EPYC).", "Together these used 3.0 vCPU-hours."]}}